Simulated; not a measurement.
{"formula": "Fe4CoAl", "space_group": "P4/mmm", "property": "plasma frequency and Fermi velocity", "method": {"name": "r²SCAN", "program": "The DFT code and BoltzTraP2 26.3.1", "known_error": "In our tests on 28 metals, its plasma frequencies missed the measured ones by 13% in the median and were mostly too high, most of all in the magnets Fe and FeSn, at 1.7 and 2.6 times the measured."}, "notes": ["BoltzTraP2 interpolated the bands from 654 irreducible k-points. The sums over the Fermi surface are at 300 K, without spin–orbit coupling. The plasma frequency is Drude's, unscreened. All electrons are taken to have one mean free path λ, which isn't calculated. Correlations that make electrons heavier are left out.", "These are the figures of the magnetic order that is given, and can change much with that order.", "The remaining notes are on the crystal's structure and ground state.", "r²SCAN puts the magnetic metals Cr, Fe and Co too low in energy beside many of their compounds, so one that has been made can seem unstable, most of all where that element is among its competing phases.", "r²SCAN can give a metal moments that are too large, or that the real one lacks, and can choose the wrong order."], "values": {"plasma_frequency_eV": 5.28, "rms_fermi_velocity_1e5_m_per_s": 4.52, "resistivity_times_mean_free_path_1e-16_ohm_m2": 11.1, "lowest_plasma_frequency_eV": 5.26, "highest_plasma_frequency_eV": 5.31, "resistivity_times_mean_free_path_along_best_axis_1e-16_ohm_m2": 10.8, "resistivity_times_mean_free_path_along_worst_axis_1e-16_ohm_m2": 11.8, "spin_polarisation_of_current_percent": 74}, "structure": {"cell": {"a": 2.947, "c": 8.205}, "sites": [["Fe", "2g", 0, 0, 0.329], ["Fe", "2h", 0.5, 0.5, 0.1655], ["Co", "1a", 0, 0, 0], ["Al", "1d", 0.5, 0.5, 0.5]], "relaxed_in": "r²SCAN", "starting_structure": "a calculated one from the Alexandria database"}, "ground_state": {"method": "r²SCAN", "program": "dft", "energy_above_hull_meV_per_atom": 74, "magnetic_order": "ferromagnetic"}, "notes_on_the_results": {"notes": ["The plasma frequency is 5.26 eV in the ab plane and 5.31 along c, with a root mean square of 5.28.", "The resistivity times λ is 10.8 × 10⁻¹⁶ Ω m² in the ab plane and 11.8 along c, with a harmonic mean of 11.1.", "The mean plasma frequency is 4.93 eV for the majority spin and 1.89 eV for the minority spin, which add in squares. In these sums the two spins have 0.15 and 0.47 states per eV and atom, with root-mean-square velocities of 8.53 and 1.87 × 10⁵ m/s. With one relaxation time, the current's spin polarisation is 74%, in favour of the majority spin."]}, "run_times": {"this_property": ["r²SCAN single point with band energies (6 atoms, 1,152 k-points, bands at 105 k-points, spin-polarised): 31 s on 4 vCPUs (AMD EPYC).", "r²SCAN single point with band energies, 5 runs (6 atoms, 1,152 k-points, spin-polarised): from 11 s (bands at 270 k-points) to 18 s (bands at 320 k-points) on 16 vCPUs (AMD EPYC), summing to 72 s.", "BoltzTraP2, band interpolation and Boltzmann transport, 3 runs (6 atoms, 12 bands): from 28 s (270 irreducible k-points) to 31 s (105 irreducible k-points) on 4 vCPUs (AMD EPYC), summing to 88 s.", "Together these used 27 vCPU-minutes."]}}